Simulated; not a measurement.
{"material": "amorphous B₄₂Si₃₀N₁₉O₉ at 2.638 g/cm³", "nominal_atomic_percent": {"B": 42.0, "N": 19.0, "O": 9.0, "Si": 30.0}, "how_its_cells_were_made": "Learned potentials (NEPs) cooled 6 melts of about 100 atoms (starting temperature 3400 to 3900 K) at 7.7 to 33 K/ps, at the stated density. Of several coolings of each, the amorphous one of lowest energy was annealed by the learned potential PET-MAD. The amorphous ones were 6 from NEP89. VASP, in r²SCAN+rVV10 without spin, then relaxed each glass's atoms at 0 K. Springs hindered gas molecules from forming while it was hot. The density is an input. So fast a quench leaves far more dangling bonds than a real film has, and the composition may really crystallise or unmix.", "cell": "Number 6 of 6. One cell's values scatter about the glass's.", "atoms_in_the_cell": {"B": 43, "N": 19, "O": 9, "Si": 31}, "structure": {"method": "A learned potential's quench, last relaxed in r²SCAN+rVV10 by our DFT code.", "cubic_cell_side_angstrom": 10.319, "positions_angstrom": {"B": [[1.37, 0.07, 3.6], [9.0, 7.95, 4.63], [5.21, 0.16, 5.77], [9.31, 7.46, 0.34], [7.26, 7.9, 1.25], [3.71, 7.67, 3.74], [10.19, 2.49, 8.85], [0.84, 2.48, 0.04], [4.38, 4.66, 2.12], [1.03, 10.2, 8.08], [9.51, 3.93, 5.82], [2.84, 0.04, 8.2], [9.06, 8.74, 1.47], [2.91, 7.46, 8.39], [3.81, 7.3, 9.83], [10.22, 7.16, 8.41], [5.74, 4.29, 3.45], [2.07, 8.83, 8.13], [8.86, 3.63, 9.25], [8.63, 2.2, 8.4], [3.65, 10.23, 6.45], [1.51, 4.89, 6.23], [4.57, 3.05, 6.59], [1.53, 1.01, 0.68], [5.97, 2.92, 7.68], [0.44, 0.33, 6.46], [8.8, 10.01, 2.64], [1.92, 10.22, 1.97], [7.66, 8.64, 2.63], [9.41, 0.5, 5.41], [5.59, 2.63, 1.08], [2.98, 6.84, 1.72], [7.91, 9.24, 4.04], [6.13, 8.92, 8.48], [8.9, 7.91, 6.42], [8.36, 9.41, 5.62], [5.73, 7.13, 5.01], [5.34, 5.16, 7.18], [7.27, 1.72, 7.63], [9.95, 0.47, 3.77], [9.58, 5.7, 2.12], [3.44, 2.7, 3.59], [0.86, 8.98, 6.91]], "N": [[2.01, 5.48, 5.04], [8.33, 5.7, 2.8], [4.58, 3.67, 0.94], [3.0, 4.39, 8.86], [6.13, 4.29, 8.04], [0.53, 5.91, 8.65], [0.51, 5.32, 2.77], [0.92, 3.83, 0.53], [4.35, 6.84, 4.71], [4.18, 4.09, 3.62], [2.12, 2.97, 2.91], [3.52, 7.83, 0.86], [5.64, 5.37, 2.54], [7.11, 4.86, 0.41], [0.09, 7.77, 4.07], [4.43, 4.52, 6.29], [9.67, 6.12, 0.72], [2.51, 7.22, 3.05], [3.04, 5.38, 1.44]], "O": [[10.21, 7.85, 7.06], [9.03, 5.08, 5.33], [4.68, 6.2, 9.9], [4.36, 8.76, 3.2], [5.55, 6.51, 7.17], [9.44, 7.82, 9.31], [8.06, 7.07, 7.06], [0.5, 3.92, 6.2], [6.63, 6.1, 4.91]], "Si": [[6.12, 1.91, 5.9], [8.55, 2.14, 6.01], [1.22, 1.91, 7.42], [6.62, 9.3, 0.0], [1.19, 6.44, 3.86], [3.28, 2.8, 8.19], [7.55, 3.17, 0.54], [0.04, 0.61, 9.65], [0.3, 8.94, 2.76], [3.68, 9.36, 1.74], [2.0, 9.81, 5.42], [8.79, 1.9, 2.34], [8.51, 0.21, 0.58], [6.99, 5.99, 1.66], [6.14, 9.1, 4.8], [8.19, 6.16, 4.46], [4.21, 8.85, 7.87], [6.93, 2.64, 3.74], [6.8, 7.11, 8.12], [1.67, 4.34, 1.97], [6.9, 10.09, 7.12], [2.16, 5.66, 7.97], [5.14, 0.57, 0.73], [3.72, 5.26, 4.93], [3.89, 4.8, 10.23], [10.19, 4.9, 9.91], [1.04, 1.69, 2.52], [5.09, 1.56, 2.82], [7.37, 5.03, 9.05], [3.24, 1.16, 9.79], [3.66, 1.67, 5.45]]}}, "density": {"method": "It's an input.", "g_per_cm3": 2.64}, "pressure": {"method": "The static pressure at that density, in r²SCAN+rVV10 by our DFT code.", "known_error": "It was within 1.5 GPa of VASP's in 19 films. It depends on the quench, and isn't a prediction of a deposited film's stress.", "gpa": 3.6}, "thermal_conductivity": {"method": "Calculated by the harmonic theory of Allen and Feldman, in r²SCAN+rVV10 without spin, by our plane-wave PAW DFT code. That relaxed the cell's atoms again at its volume, to 0.003 eV/Å, and found its force constants by perturbation theory, at 500 eV and the k-point (¼, ¼, ¼). They were interpolated to 4×4×4 wavevectors. The long-ranged forces of the Born charges are left out in this cell, where the filled and empty levels at that k-point, which may be a defect's, lie within 0.5 eV, and the levels there are smeared by 0.05 eV. A mode's diffusivity sums its couplings to the others by the heat flux, and we gave that sum's delta function a Gaussian's standard deviation of 1.7 meV, which is four spacings of the lower half of the modes. The modes have Bose–Einstein statistics, and the structure is frozen at every temperature. Anharmonicity, the long free paths of sound waves, any electrons' heat and a film's interfaces are left out.", "known_error": "It failed its check, and can read far too low. For 17 films of silicon nitride, silicon and carbon at room temperature, it gave a median 0.7 of the measured value, and 0.4 to 1.0 for eight in ten. It told them apart no better than one constant does. Hydrogenated silicon came out at a third of the measured value, and a bulk diamond-like carbon at under a tenth. Three carbon films read 0.8 to 1.5 at room temperature, and 0.4 to 0.9 at 100 K.", "cautions": ["Some of these results are doubtful; see the notes after them."], "at_300_k_w_per_m_k": 0.981, "along_x_y_and_z_at_300_k_w_per_m_k": [0.957, 0.987, 0.998], "by_temperature_w_per_m_k": {"100 K": 0.432, "150 K": 0.649, "200 K": 0.801, "250 K": 0.906, "300 K": 0.981, "400 K": 1.07, "500 K": 1.13, "600 K": 1.16}, "notes_on_the_results": {"cautions": ["In this cell, halving or doubling the Gaussian changes the value at 100 K by 12%."]}}, "run_times": ["r²SCAN+rVV10 relaxation, perturbation theory and Allen–Feldman sums in our DFT code (102 atoms): 495 s on 16 vCPUs (AMD EPYC)."]}